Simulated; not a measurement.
{"formula": "Sb2S3", "space_group": "P2_1/c", "property": "orbital make-up of the electronic states", "method": {"name": "r²SCAN+rVV10, with Löwdin's projections of the states", "program": "our DFT code", "known_error": "In our tests on 61 crystals, our DFT code and VASP agreed within 0.05 eV on a centre and 1 point on a share nine times in ten, but another choice of orbitals often changes a share by 10 to 60% of itself, and typically moves a centre by 0.1 eV, or by 0.3 for an early metal's d and 0.7 for a metal's p."}, "notes": ["Our DFT code projects the states on free atoms' orbitals, made orthogonal by Löwdin's method, and our own script averages over energy, so counts and shares are approximate.", "A shell's centre is the mean energy of the middle 80% of its filled states, over all its element's atoms, and its marks are the means around their 10% and 90% points. Its count includes its share of the bonds, so a formally empty shell has one too.", "Energies are from the valence-band top, and states are counted down to −17 eV. A shell may have gaps between its marks, so its centre is a mean and needn't be a level. Weight in a distant band can pull a mark far out, and the centre too.", "The shares of the highest filled and the lowest empty state are means over any states that are degenerate with them. Those within 0.3 eV can differ, since a flatter band nearby can outweigh that state.", "The rest of the states lies in shells that aren't named, such as most elements' outer s, or in no orbital, as between the atoms.", "These states are calculated without spin–orbit coupling, which would split Sb 5p.", "The remaining notes are on the crystal's structure and ground state.", "The gap in r²SCAN+rVV10 is typically 20 to 30% too narrow, by our tests."], "caution": "The crystal's structure or ground state is in some doubt; see the notes after the results.", "structure": {"cell": {"a": 4.248, "b": 9.823, "c": 13.172, "beta": 108.32}, "sites": [["Sb", "4e", 0.1125, 0.1781, 0.4885], ["Sb", "4e", 0.3911, 0.1751, 0.7625], ["S", "4e", 0.0843, 0.6071, 0.6017], ["S", "4e", 0.3576, 0.1018, 0.348], ["S", "4e", 0.4101, 0.7072, 0.3767]], "relaxed_in": "r²SCAN+rVV10", "starting_structure": "a calculated one from the Open Quantum Materials Database"}, "values": {"filled_shells": {"Sb 5s": {"electrons_per_atom": 1.8, "centre_eV": -8.09, "lower_mark_eV": -13.6, "upper_mark_eV": -1.2}, "Sb 5p": {"electrons_per_atom": 2.5, "centre_eV": null, "lower_mark_eV": null, "upper_mark_eV": -1.0}, "S 3p": {"electrons_per_atom": 4.6, "centre_eV": -2.34, "lower_mark_eV": -5.8, "upper_mark_eV": -0.5}}, "shares_within_0.3_eV_of_the_valence_band_top_percent": {"S 3p": 75, "Sb 5p": 13, "Sb 5s": 10, "the rest": 2}, "shares_within_0.3_eV_of_the_conduction_band_bottom_percent": {"Sb 5p": 56, "S 3p": 25, "Sb 5s": 6, "the rest": 13}, "shares_of_the_highest_filled_state_percent": {"S 3p": 79, "Sb 5s": 10, "Sb 5p": 8, "the rest": 2}, "shares_of_the_lowest_empty_state_percent": {"Sb 5p": 61, "S 3p": 17, "Sb 5s": 3, "the rest": 19}}, "ground_state": {"method": "r²SCAN+rVV10", "program": "our DFT code", "energy_above_hull_meV_per_atom": 34, "magnetic_order": "none"}, "notes_on_the_results": {"notes": ["Part of Sb 5p lies far down, among the s bands, which pull its lower mark down to −12.1 eV, and can pull its centre too, which comes out at −4.06 eV, so neither is given as a value.", "The remaining notes are on the crystal's structure and ground state.", "The crystal lies 34 meV per atom above another structure of this formula, one from the Materials Project in space group Pnma, whose strongest bonds, judged by their lengths, form chains."]}, "run_times": {"this_property": ["Our DFT code, r²SCAN+rVV10 single point with density of states (20 atoms, 54 k-points, 390-point k-mesh for the density of states): 54 s on 16 vCPUs (AMD EPYC)."]}}